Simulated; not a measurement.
{"formula": "SbSeS5", "space_group": "P1", "property": "band gap", "method": {"name": "HSE06, without phonons or spin–orbit coupling, but for the values that name the coupling", "program": "dft", "known_error": "In our tests on 150 semiconductors to which it gave 1 to 4 eV, HSE06 missed the measured gap by 0.3 eV on average, and was up to about 1 eV too narrow in ionic ones."}, "notes": ["HSE06's band edges were sought on its k-mesh, at points where the ground state's bands lie at or near their edges, and where its own levels pointed to a narrower gap. So a place that symmetry doesn't fix is usually taken from those bands, and is only rough.", "The change that spin–orbit coupling makes to the gap is from HSE06 made self-consistent with it.", "Coordinates of k are in the reciprocal axes of the conventional cell."], "caution": "The crystal's structure or ground state is in some doubt; see the notes after the results.", "values": {"band_gap_eV": 2.38, "gap_type": "indirect", "valence_top_at": "near k = (0.5, 0.28, 0.21)", "conduction_bottom_at": "zone-boundary point k = (0.5, 0.5, 0.5)", "least_direct_gap_eV": 2.41, "least_direct_gap_at": "near k = (0.45, −0.11, 0.39)", "band_gap_with_spin_orbit_eV": 2.35, "gap_type_with_spin_orbit": "direct, or nearly so", "least_direct_gap_with_spin_orbit_eV": 2.35}, "structure": {"cell": {"a": 6.346, "b": 7.174, "c": 9.685, "alpha": 68.86, "beta": 75.93, "gamma": 78.93}, "sites": [["Sb", "1a", 0, 0, 0], ["Sb", "1a", 0.3281, 1.0603, 0.282], ["Se", "1a", 0.1411, 0.1868, 0.5939], ["Se", "1a", 0.8353, 0.6874, 0.5492], ["S", "1a", -0.0565, -0.0406, 0.7675], ["S", "1a", 0.3806, 0.0939, -0.1107], ["S", "1a", 0.5125, 0.9137, 0.0753], ["S", "1a", 0.3535, 0.7039, 0.4556], ["S", "1a", 0.5756, 0.4494, 0.2105], ["S", "1a", 0.4749, 0.6906, 0.6359], ["S", "1a", 0.5967, 0.447, -0.0062], ["S", "1a", 0.6552, 1.1477, 0.3288], ["S", "1a", 0.9225, 0.3727, -0.0781], ["S", "1a", 0.9187, 0.4301, 0.4647]], "relaxed_in": "r²SCAN+rVV10", "starting_structure": "a calculated one from the Alexandria database"}, "ground_state": {"method": "r²SCAN+rVV10", "program": "dft", "energy_above_hull_meV_per_atom": 106, "band_gap_eV": 1.78, "band_gap_with_spin_orbit_eV": 1.76, "magnetic_order": "none"}, "notes_on_the_results": {"notes": ["At their nearest, the two edges' k-points lie 0.24 Å⁻¹ apart.", "The remaining notes are on the crystal's structure and ground state.", "The crystal's relaxation moved far from the starting structure."]}, "run_times": {"this_property": ["HSE06 single point with band energies, 2 runs (14 atoms): 31 s (12 k-points, bands at 5 k-points) and 40 s (24 k-points, bands at 10 k-points) on 16 vCPUs (AMD EPYC).", "HSE06+SOC single point with band energies (14 atoms, 12 k-points, bands at 5 k-points): 7.1 min on 16 vCPUs (AMD EPYC).", "Together these used 2.2 vCPU-hours."]}}